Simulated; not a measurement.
{"material": "amorphous Si₀.₇B₀.₃O₀.₄₁N₀.₉₆ on 4H-SiC", "family": "amorphous insulators on GaN and silicon carbide", "design": {"channel": "4H-SiC", "host": "Si", "guest": "B", "share": 0.3, "nitrogen": 0.7}, "what": "one cell of amorphous Si₀.₇B₀.₃O₀.₄₁N₀.₉₆", "formula": "B17N55O23Si40", "method": "Quenched from the melt with the learned potential PET-MAD, which also gave the vibrations, and relaxed with its cell in r²SCAN (our DFT code). The gap with vibrations is from one snapshot, so its difference from the gap at rest is noisy. A gap is at Γ. It passes over one filled level for every 20 anions, and up to as many empty ones that are spread over fewer than ten atoms. The optical permittivity is from r²SCAN in VASP.", "check_against_measurements": {"summary": "Barriers for holes were compared with 18 photoemission values from three groups, mostly of simple oxides on GaN. A change of insulator within one group's values was 0.63 eV off, against 1.03 eV for predicting no change, but among the metal oxides alone it was hardly better than predicting no change. Barriers for electrons failed the same check (1.6 eV off, no better than no change), and oxynitrides, the interface's own dipole and the other properties are unchecked.", "properties": {"barrier for holes": {"bar": "missed, with an error in a change of 0.63 eV, where 0.5 was allowed and predicting no change gives 1.03", "least_change_taken_as_resolved": "0.65 eV"}}, "failed": {"barrier for electrons": "an error in a change of 1.63 eV, against a bar of 0.50 and 1.60 for predicting no change"}}, "known_limit": "Against 12 measured cases on GaN and SiC, ten of this method's conduction edges were within about 0.8 eV, as often high as low. MgO's was about 3 eV too low, and that of an oxide of Al and Ti 1.5 eV too high. So a change in the barrier for electrons between insulators was no better than predicting none.", "caveats": ["By our own rule, a cell is partly crystallised if its cations' strongest Bragg peak is over half a perfect crystal's. Glassy ones have 0.15 to 0.4 of it, and some lie between.", "The hybrid's gaps of these glasses can miss those of real films by about 2 eV either way. Silica's is 9.9 eV against a measured 8.9 (Afanas'ev and Stesmans, 2000), and MgO's barriers on GaN are 2.3 eV for holes and 0.1 for electrons, against a measured 1.2 and 2.8 (Supardan and colleagues, 2019)."], "quench_ps": 14.1, "partly_crystallised": false, "density_g_cm3": 2.541, "optical_permittivity_zz": 3.354, "gap_ev": {"r2scan": 3.187, "hse06": 4.074, "dielectric_dependent_pbe0": 5.252, "dielectric_dependent_pbe0_with_vibrations": 4.988}, "cations": {"B": {"anions_around": 3.0, "median_bond_angstrom": 1.444}, "Si": {"anions_around": 3.95, "median_bond_angstrom": 1.721}}, "largest_force_left_ev_angstrom": 0.04, "structure_from_learned_potential": {"lattice_angstrom": [[11.707, 0.0, 0.0], [0.0, 11.707, 0.0], [0.0, 0.0, 11.707]], "sites_fractional": [["N", 0.5747, 0.9485, 0.6044], ["N", 0.9297, 0.0402, 0.7421], ["N", 0.3716, 0.5771, 0.4301], ["Si", 0.6012, 0.7994, 0.6201], ["O", 0.4211, 0.1528, 0.511], ["Si", 0.3937, 0.7649, 0.7458], ["B", 0.7613, 0.8914, 0.2156], ["N", 0.7521, 0.1815, 0.8239], ["N", 0.0855, 0.029, 0.93], ["O", 0.7198, 0.7116, 0.8731], ["O", 0.6518, 0.3627, 0.215], ["B", 0.8066, 0.6054, 0.2875], ["Si", 0.6386, 0.0729, 0.127], ["N", 0.9571, 0.0343, 0.522], ["B", 0.0013, 0.0936, 0.9897], ["Si", 0.0613, 0.0448, 0.7948], ["N", 0.1253, 0.4333, 0.5835], ["B", 0.1542, 0.1624, 0.3122], ["O", 0.0233, 0.3966, 0.1054], ["Si", 0.2185, 0.9558, 0.6345], ["B", 0.531, 0.3674, 0.2007], ["O", 0.8322, 0.192, 0.3976], ["Si", 0.6285, 0.8137, 0.8662], ["N", 0.2202, 0.4884, 0.8652], ["O", 0.2625, 0.9859, 0.5018], ["B", 0.1438, 0.96, 0.2977], ["N", 0.1312, 0.6072, 0.4321], ["N", 0.658, 0.3179, 0.4269], ["Si", 0.2088, 0.624, 0.834], ["N", 0.5459, 0.7254, 0.5044], ["N", 0.2985, 0.1363, 0.0732], ["N", 0.8972, 0.8073, 0.994], ["B", 0.6502, 0.3806, 0.5345], ["N", 0.3006, 0.3295, 0.7274], ["Si", 0.8645, 0.7125, 0.6159], ["N", 0.0619, 0.1962, 0.3819], ["O", 0.1303, 0.0651, 0.2484], ["O", 0.9469, 0.2882, 0.5641], ["Si", 0.2548, 0.657, 0.3798], ["Si", 0.2507, 0.8064, 0.1763], ["Si", 0.6572, 0.2795, 0.7691], ["Si", 0.5986, 0.9888, 0.3423], ["Si", 0.3287, 0.2492, 0.1655], ["N", 0.9103, 0.3915, 0.772], ["O", 0.9042, 0.8127, 0.5244], ["B", 0.9786, 0.3019, 0.0542], ["Si", 0.8127, 0.9381, 0.9931], ["N", 0.7141, 0.3411, 0.6401], ["N", 0.7194, 0.7068, 0.6126], ["N", 0.8727, 0.3199, 0.991], ["N", 0.6397, 0.0735, 0.4681], ["N", 0.7712, 0.6433, 0.1817], ["O", 0.3629, 0.7975, 0.098], ["Si", 0.7852, 0.0426, 0.7861], ["N", 0.0535, 0.897, 0.3617], ["Si", 0.0121, 0.8978, 0.5081], ["N", 0.1681, 0.0797, 0.7054], ["B", 0.8914, 0.0416, 0.6243], ["N", 0.2562, 0.9114, 0.2772], ["Si", 0.883, 0.7187, 0.1411], ["Si", 0.0863, 0.5726, 0.5726], ["O", 0.3767, 0.6692, 0.6478], ["N", 0.5784, 0.4864, 0.526], ["N", 0.2816, 0.2115, 0.3093], ["Si", 0.4084, 0.6887, 0.5146], ["N", 0.375, 0.0982, 0.7593], ["O", 0.5425, 0.2141, 0.7246], ["Si", 0.0538, 0.7701, 0.0127], ["N", 0.3769, 0.9514, 0.9196], ["N", 0.4645, 0.9598, 0.3926], ["O", 0.5059, 0.0337, 0.1015], ["Si", 0.6982, 0.1827, 0.3836], ["Si", 0.5588, 0.2642, 0.9965], ["N", 0.7565, 0.5951, 0.4091], ["N", 0.6338, 0.1114, 0.2686], ["Si", 0.8871, 0.4382, 0.9007], ["Si", 0.4082, 0.0676, 0.0064], ["N", 0.2027, 0.2459, 0.531], ["Si", 0.4958, 0.0379, 0.5132], ["N", 0.4784, 0.1694, 0.9227], ["Si", 0.0563, 0.5233, 0.3337], ["O", 0.1455, 0.4897, 0.2317], ["Si", 0.0633, 0.7585, 0.7393], ["O", 0.0261, 0.4022, 0.3911], ["B", 0.673, 0.0161, 0.5737], ["Si", 0.1847, 0.2179, 0.018], ["Si", 0.9449, 0.1126, 0.3976], ["N", 0.728, 0.9526, 0.1141], ["O", 0.6149, 0.3459, 0.8909], ["N", 0.8875, 0.5706, 0.9338], ["N", 0.9166, 0.7451, 0.7487], ["Si", 0.2477, 0.3655, 0.6018], ["N", 0.1397, 0.6443, 0.6912], ["N", 0.6755, 0.188, 0.0473], ["N", 0.4693, 0.3042, 0.1182], ["N", 0.8773, 0.0724, 0.9834], ["N", 0.3258, 0.8956, 0.7155], ["B", 0.2387, 0.3765, 0.8338], ["Si", 0.3273, 0.9056, 0.4015], ["N", 0.7688, 0.0336, 0.6391], ["B", 0.8783, 0.5882, 0.441], ["Si", 0.0703, 0.3123, 0.4875], ["O", 0.1458, 0.8408, 0.091], ["B", 0.6168, 0.3756, 0.3268], ["O", 0.6844, 0.8875, 0.3074], ["N", 0.3393, 0.7132, 0.8693], ["Si", 0.863, 0.3479, 0.6538], ["N", 0.5001, 0.4147, 0.3115], ["Si", 0.4552, 0.4635, 0.439], ["N", 0.7233, 0.9367, 0.8713], ["N", 0.3109, 0.774, 0.4526], ["N", 0.0409, 0.1952, 0.0475], ["O", 0.246, 0.6861, 0.2448], ["O", 0.0135, 0.6765, 0.11], ["N", 0.2187, 0.3293, 0.1134], ["N", 0.2048, 0.259, 0.881], ["N", 0.9318, 0.592, 0.556], ["N", 0.8775, 0.8413, 0.2259], ["B", 0.4706, 0.1625, 0.8024], ["B", 0.9464, 0.9155, 0.2921], ["B", 0.1321, 0.4067, 0.1507], ["N", 0.5399, 0.7885, 0.7518], ["Si", 0.399, 0.8087, 0.9665], ["Si", 0.3194, 0.2292, 0.4494], ["N", 0.097, 0.8702, 0.6314], ["Si", 0.7962, 0.1971, 0.965], ["O", 0.9048, 0.0253, 0.296], ["O", 0.5395, 0.8051, 0.9717], ["N", 0.1074, 0.7345, 0.8816], ["O", 0.3696, 0.3632, 0.497], ["N", 0.9272, 0.5855, 0.3279], ["B", 0.3589, 0.9808, 0.8019], ["Si", 0.8572, 0.6964, 0.88], ["Si", 0.6525, 0.6208, 0.506], ["Si", 0.2583, 0.188, 0.7623]]}, "structure_after_r2scan": {"lattice_angstrom": [[11.739, -0.056, 0.165], [-0.056, 11.619, 0.018], [0.165, 0.018, 11.721]], "sites_fractional": [["N", 0.5726, 0.9505, 0.6051], ["N", 0.9278, 0.0395, 0.7388], ["N", 0.3725, 0.5784, 0.4297], ["Si", 0.6011, 0.8007, 0.6209], ["O", 0.4214, 0.1552, 0.5101], ["Si", 0.3927, 0.7655, 0.7456], ["B", 0.7633, 0.8928, 0.2167], ["N", 0.7517, 0.183, 0.8222], ["N", 0.0808, 0.025, 0.9264], ["O", 0.7185, 0.7088, 0.8743], ["O", 0.654, 0.3603, 0.214], ["B", 0.8104, 0.6028, 0.2918], ["Si", 0.6382, 0.0723, 0.1269], ["N", 0.956, 0.0333, 0.5191], ["B", 0.9991, 0.0916, 0.9882], ["Si", 0.0583, 0.0409, 0.7912], ["N", 0.1234, 0.4309, 0.5844], ["B", 0.1568, 0.1629, 0.3112], ["O", 0.0267, 0.3964, 0.1003], ["Si", 0.2198, 0.9563, 0.6343], ["B", 0.5329, 0.3657, 0.202], ["O", 0.8338, 0.194, 0.3945], ["Si", 0.627, 0.8102, 0.8664], ["N", 0.2147, 0.4878, 0.8665], ["O", 0.2631, 0.9879, 0.5007], ["B", 0.1459, 0.961, 0.2957], ["N", 0.1311, 0.6069, 0.4338], ["N", 0.6586, 0.3204, 0.4261], ["Si", 0.205, 0.6237, 0.8326], ["N", 0.5475, 0.7274, 0.5052], ["N", 0.2997, 0.1352, 0.0735], ["N", 0.8954, 0.8072, 0.9937], ["B", 0.6487, 0.3822, 0.5339], ["N", 0.2968, 0.3308, 0.7269], ["Si", 0.8632, 0.7102, 0.6183], ["N", 0.064, 0.1966, 0.3815], ["O", 0.1344, 0.0663, 0.2461], ["O", 0.9465, 0.287, 0.5652], ["Si", 0.2561, 0.6576, 0.382], ["Si", 0.2484, 0.8065, 0.1769], ["Si", 0.6598, 0.2835, 0.7689], ["Si", 0.6014, 0.9903, 0.3448], ["Si", 0.33, 0.2491, 0.1649], ["N", 0.9022, 0.3947, 0.7714], ["O", 0.9077, 0.8095, 0.5267], ["B", 0.9809, 0.3001, 0.0524], ["Si", 0.81, 0.9374, 0.9915], ["N", 0.7143, 0.3476, 0.6382], ["N", 0.7186, 0.7079, 0.6133], ["N", 0.8775, 0.3181, 0.9888], ["N", 0.6403, 0.0778, 0.4694], ["N", 0.7738, 0.6388, 0.1873], ["O", 0.36, 0.7938, 0.0967], ["Si", 0.7834, 0.0429, 0.7849], ["N", 0.0536, 0.8969, 0.3589], ["Si", 0.0139, 0.8975, 0.5067], ["N", 0.1701, 0.0794, 0.7061], ["B", 0.89, 0.0414, 0.6221], ["N", 0.2586, 0.9128, 0.2762], ["Si", 0.8825, 0.7174, 0.141], ["Si", 0.0842, 0.57, 0.5741], ["O", 0.3754, 0.6712, 0.6465], ["N", 0.575, 0.4866, 0.5268], ["N", 0.2839, 0.2117, 0.3093], ["Si", 0.4092, 0.6911, 0.513], ["N", 0.3767, 0.1005, 0.7615], ["O", 0.5445, 0.2191, 0.7253], ["Si", 0.0533, 0.7733, 0.0119], ["N", 0.379, 0.9501, 0.9188], ["N", 0.4661, 0.9614, 0.394], ["O", 0.5059, 0.0334, 0.1024], ["Si", 0.7003, 0.1857, 0.3814], ["Si", 0.5609, 0.2641, 0.9964], ["N", 0.758, 0.5919, 0.4134], ["N", 0.6365, 0.1124, 0.2683], ["Si", 0.8871, 0.4394, 0.9015], ["Si", 0.4101, 0.0658, 0.0072], ["N", 0.2008, 0.244, 0.5307], ["Si", 0.4947, 0.039, 0.5149], ["N", 0.4817, 0.1684, 0.9233], ["Si", 0.0582, 0.5242, 0.3342], ["O", 0.1445, 0.4907, 0.2284], ["Si", 0.0619, 0.759, 0.7387], ["O", 0.029, 0.4022, 0.3928], ["B", 0.6711, 0.02, 0.5749], ["Si", 0.1846, 0.2143, 0.0214], ["Si", 0.9455, 0.1135, 0.3953], ["N", 0.7268, 0.9509, 0.1152], ["O", 0.6178, 0.3488, 0.8922], ["N", 0.887, 0.572, 0.9368], ["N", 0.9152, 0.7444, 0.7494], ["Si", 0.2446, 0.3633, 0.6018], ["N", 0.1362, 0.6429, 0.6914], ["N", 0.6756, 0.1879, 0.0457], ["N", 0.4715, 0.3044, 0.1191], ["N", 0.8754, 0.072, 0.9792], ["N", 0.3264, 0.8972, 0.7147], ["B", 0.2354, 0.3755, 0.8346], ["Si", 0.3282, 0.9082, 0.3993], ["N", 0.7671, 0.0332, 0.6383], ["B", 0.8786, 0.5851, 0.444], ["Si", 0.0709, 0.3111, 0.4884], ["O", 0.145, 0.8415, 0.0924], ["B", 0.6185, 0.3765, 0.326], ["O", 0.6879, 0.8889, 0.3118], ["N", 0.3362, 0.7116, 0.8688], ["Si", 0.8623, 0.3545, 0.6504], ["N", 0.5022, 0.4147, 0.3124], ["Si", 0.455, 0.4641, 0.4396], ["N", 0.7214, 0.9347, 0.8716], ["N", 0.3126, 0.7757, 0.4518], ["N", 0.0397, 0.1911, 0.0493], ["O", 0.2439, 0.6864, 0.2477], ["O", 0.013, 0.6768, 0.1081], ["N", 0.2184, 0.3263, 0.1159], ["N", 0.2046, 0.2569, 0.8839], ["N", 0.9287, 0.5867, 0.559], ["N", 0.8783, 0.8421, 0.2249], ["B", 0.4718, 0.1652, 0.8035], ["B", 0.9476, 0.9157, 0.2903], ["B", 0.1325, 0.4064, 0.1487], ["N", 0.5394, 0.7865, 0.7534], ["Si", 0.3972, 0.8063, 0.9653], ["Si", 0.3186, 0.2275, 0.449], ["N", 0.0973, 0.8714, 0.6311], ["Si", 0.797, 0.1976, 0.962], ["O", 0.9092, 0.0271, 0.2924], ["O", 0.5366, 0.7992, 0.9724], ["N", 0.1056, 0.7368, 0.8799], ["O", 0.3669, 0.363, 0.4964], ["N", 0.9297, 0.5855, 0.3307], ["B", 0.3592, 0.9815, 0.8022], ["Si", 0.8556, 0.6966, 0.8816], ["Si", 0.6516, 0.6211, 0.5088], ["Si", 0.2589, 0.1874, 0.7643]]}, "run_times": ["r²SCAN and HSE06 on the channel's crystal in our DFT code (8 atoms): 8 s on 16 vCPUs (Intel Xeon).", "melt, quench and vibrations of the glass with PET-MAD, 6 runs (135 atoms): 1,531 to 3,110 s each on 4 vCPUs (AMD EPYC, Intel Xeon).", "r²SCAN relaxation of the glass in our DFT code, with no result, 2 runs: 407 to 924 s each on 16 vCPUs (Intel Xeon).", "r²SCAN relaxation of the glass in our DFT code, 4 runs (135 atoms): 185 to 404 s each on 16 vCPUs (Intel Xeon).", "levels of the glass in our DFT code, once with HSE06 and twice with dielectric-dependent PBE0, 4 runs (135 atoms): 255 to 392 s each on 16 vCPUs (Intel Xeon).", "melt and quench of the insulator on the channel with PET-MAD, 10 runs (305 atoms): 1,459 to 2,209 s each on 16 vCPUs (AMD EPYC).", "r²SCAN relaxation of the stack in our DFT code, 10 runs (401 atoms): 203 to 559 s each on 16 vCPUs (Intel Xeon)."]}